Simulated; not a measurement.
{"property": "charge levels of a point defect", "host": "Hf₀.₅Zr₀.₅O₂ in hafnia's polar orthorhombic form, with Hf and Zr in alternate (001) planes", "formula": "HfZrO4", "space_group": "Pc", "defect": "Y on a site of Hf", "symbol": "Y_Hf", "method": "The defects' values and the gaps are calculated by DFT, and not measured. The main ones are the hybrid HSE06's, with PBE0's and r²SCAN's beside them where those were obtained. The program is the DFT code, a plane-wave PAW code, at 420 eV, with one mean-value k-point in each supercell. In every functional the cell is held at r²SCAN's lattice, and the host's sites and the distances between them are r²SCAN's. At each charge r²SCAN relaxed many starts in the small cell (sites, bonds made or broken, spins and random moves), and the best of those in the main cell. HSE06 then relaxed the best few at the charges that might be stable, with further starts where a carrier might settle on one atom. PBE0, whose gap is wider, relaxed HSE06's lowest states again. Charged cells have Kumagai and Oba's correction (Phys. Rev. B 89, 195205), by our own code, with the static permittivity. Band edges are the perfect crystal's in the same functional, a hybrid's from a coarse mesh plus r²SCAN's change to a fine one, and they aren't shifted to the measured gap. As a check of the size, r²SCAN's lowest structures were relaxed again in the large cell. There is no spin–orbit coupling, dispersion term or vibrational energy. Each run's spin is collinear and fixed. Open shells with no net spin were tried only on dangling bonds in a covalent crystal, or where some moments had turned over by themselves. Holes on separate anions were mostly tried only with parallel spins, so their net spin is undecided.", "known_error": "Against 60 measured levels of pairs, most of them in Si and none a deep one in an oxide, this method's HSE06 missed by 0.09 eV on average and by at most 0.42, so close levels or spins may be in the wrong order, and 14 of the 60 came out metastable or at or beyond a band's edge. Against 18 measured binding energies HSE06 missed by 0.21 eV on average and by at most 0.74, nearly always binding too strongly. Other functionals' values weren't checked against measurements. Levels in wide-gap oxides and nitrides are probably less sure, since they move with the share of exact exchange. The large cell moved about 95% of r²SCAN's levels and bindings by 0.09 eV or less, though it tends to move a layered host's further. Searching 61 defects again, with three times the random moves, found a lower state in HSE06 for 5 of them, by 0.2 to 0.5 eV, and at 7 of 183 stable charges.", "definitions": "Each charge has the lowest sites, shape and spin that were found for it, so a level may join states on unlike sites. Levels are thermodynamic. Stable charges, structures and unlabelled values are HSE06's. A level at or just beyond an edge is of a localised state, and may lie inside the real gap, above all where HSE06's is too narrow. Another functional's values are for the same charges, from its own valence band, and may lie outside its own gap. They're left out where no such state was obtained in it, or its lowest isn't counted. A state isn't counted if a carrier has over 30% of its weight spread on the far half of the atoms, so shallow, hydrogen-like levels are missing, and such a donor or acceptor shows as charged across the gap. Nor is one in which the host breaks down at an extreme charge, by joining its anions with more holes than the parts bring or by further atoms leaving their sites, though most that have a milder charge's shape do count, as do most pairs with v_O at +2. Such states weren't searched in full. A state's energy is its cell's less the perfect cell's, with its electrons exchanged at the valence band's top and no reservoir for its atoms. Its nearest atoms are in Å from its middle. An atom's moment is the spin in its share of the cell, which can be a neighbour's dangling bond's. A small v is a vacancy.", "notes_with_values_in_HSE06_unless_they_name_another_method": ["At charges of +5 and above the search is much less sure in this polar host. In HSE06, like defects in polar HfO₂ and Hf₀.₅Zr₀.₅O₂ differed there by up to 2 eV.", "Some of these results are doubtful; see the notes after them."], "band_gap_eV": {"HSE06": 5.58, "PBE0": 6.35, "r2SCAN": 4.47}, "stable_charges_in_HSE06": [1, 0, -1], "charge_transition_levels": [{"transition": "(+1/0)", "above_valence_band_eV": {"HSE06": 0.47, "PBE0": 0.84, "r2SCAN": -0.15, "r2SCAN_in_the_large_cell": -0.12}, "below_conduction_band_in_HSE06_eV": 5.11}, {"transition": "(0/-1)", "above_valence_band_eV": {"HSE06": 0.6, "PBE0": 0.98, "r2SCAN": 0.04, "r2SCAN_in_the_large_cell": 0.05}, "below_conduction_band_in_HSE06_eV": 4.98}], "states": [{"method": "HSE06", "charge": 1, "stable_for_fermi_levels_eV": [0.0, 0.47], "net_spin_μB": 2, "structure": "One Y lies on a 7-fold site of Hf, with 7 O at 2.15 to 2.40 Å. Its largest moments, in μB, are 0.64 on O, 0.56 on O, 0.40 on O and 0.31 on O.", "energy_eV": {"HSE06": 11872.966}, "of_which_Kumagai_Oba_correction_eV": -0.025, "nearest_atoms": ["Y 0.00 0.00 0.00", "O -0.87 1.81 -0.77", "O -1.40 -1.05 1.34", "O 1.16 -1.41 -1.30", "O 1.29 -1.39 1.34", "O -1.63 -1.06 -1.28", "O 0.76 1.16 1.89", "O 1.98 1.10 -0.81", "O 2.99 1.67 1.82", "O 4.28 1.63 -0.68"], "next_state_found": {"method": "HSE06", "higher_by_eV": {"HSE06": 0.09}, "net_spin_μB": 2, "structure": "One Y lies on a 7-fold site of Hf, with 7 O at 2.19 to 2.39 Å. Its largest moments, in μB, are 0.80 on O, 0.68 on O and 0.26 on O."}}, {"method": "HSE06", "charge": 0, "stable_for_fermi_levels_eV": [0.47, 0.6], "net_spin_μB": 1, "structure": "One Y lies on a 7-fold site of Hf, with 7 O at 2.15 to 2.43 Å. Its largest moments, in μB, are 0.62 on O and 0.33 on O.", "energy_eV": {"HSE06": 11873.434}, "of_which_Kumagai_Oba_correction_eV": 0, "nearest_atoms": ["Y 0.00 0.00 0.00", "O -0.87 1.80 -0.80", "O -1.42 -1.07 1.29", "O 0.61 1.04 1.91", "O 1.17 -1.41 -1.34", "O 1.31 -1.40 1.29", "O -1.62 -1.07 -1.33", "O 2.02 1.07 -0.81", "O 4.31 1.61 -0.75"], "next_state_found": {"method": "HSE06", "higher_by_eV": {"HSE06": 0.05}, "net_spin_μB": 1, "structure": "One Y lies on a 7-fold site of Hf, with 7 O at 2.15 to 2.39 Å. Its largest moments, in μB, are 0.78 on O."}}, {"method": "HSE06", "charge": -1, "stable_for_fermi_levels_eV": [0.6, 5.58], "net_spin_μB": 0, "structure": "One Y lies on a 7-fold site of Hf, with 7 O at 2.16 to 2.35 Å.", "energy_eV": {"HSE06": 11874.035}, "of_which_Kumagai_Oba_correction_eV": 0.147, "nearest_atoms": ["Y 0.00 0.00 0.00", "O -0.91 1.78 -0.82", "O -1.42 -1.09 1.31", "O 1.84 1.05 -0.82", "O 0.61 1.01 1.94", "O 1.16 -1.46 -1.33", "O 1.32 -1.42 1.30", "O -1.62 -1.09 -1.32"]}], "search": {"charges_tried": [-7, -6, -5, -4, -3, -2, -1, 0, 1, 2], "r2SCAN_relaxations_in_the_small_cell": 484, "r2SCAN_relaxations_in_the_main_cell": 45, "HSE06_relaxations": 31}, "host_crystal": {"lattice": "relaxed in r²SCAN", "primitive_cell_Å": ["0.0000 5.0513 0.0000", "-0.0078 0.0000 5.0786", "5.2656 0.0000 -0.0080"], "atoms_Å": ["Hf 0.1747 1.1744 0.0010", "Zr 5.1052 3.8692 2.5347", "Zr 2.4724 1.1821 2.5387", "Hf 2.8075 3.8769 -0.0031", "O 0.6838 2.1651 1.8207", "O 4.5383 2.8609 4.3656", "O 1.9054 2.1904 4.3696", "O 3.3166 2.8862 1.8166", "O 1.2180 4.8622 3.8199", "O 4.0558 0.1906 1.2611", "O 1.4230 4.8608 1.2651", "O 3.8508 0.1891 3.8159"], "static_permittivity_in_r2SCAN_xx_yy_zz": [20.5, 25.8, 24.5], "supercells": {"small": {"atoms": 96, "nearest_image_Å": 10.5}, "main": {"atoms": 144, "nearest_image_Å": 12.5, "matrix": [[-2, 1, -1], [1, -2, -1], [-1, -2, 1]], "k_point": [0.188, 0.187, -0.25]}, "large": {"atoms": 312, "nearest_image_Å": 16}}}, "notes_on_the_results": {"notes_with_values_in_HSE06_unless_they_name_another_method": ["As the cell gives it, Y_Hf would also take the charge -5 within 0.5 eV of the conduction band. That isn't counted, as those electrons may be the host's own, and so may those of any level as near to that band.", "Y_Hf(+1) has a state in which atoms of the host have joined or left their sites to take the further holes, which isn't counted. It would lie under the less positive charges for a Fermi level below 0.85 eV. The state that is given lies 0.62 eV above it.", "Y_Hf(+2) has a state in which atoms of the host have joined or left their sites to take the further holes, which isn't counted. It would lie under the less positive charges for a Fermi level below 0.67 eV.", "In HSE06 the host traps a hole by itself, 0.34 eV from the band's edge, so a further one that a defect holds no more than 0.05 eV deeper isn't counted."]}, "run_times": ["search of many r²SCAN relaxations, four at a time, in the small cell, 10 runs (96 atoms): 304 to 2,619 s each on 16 vCPUs (AMD EPYC).", "r²SCAN relaxation, in the main cell, 46 runs: 71 to 570 s each on 8 vCPUs (AMD EPYC).", "HSE06 band edges, in the primitive cell (12 atoms): 27 s on 32 vCPUs (AMD EPYC).", "r²SCAN band edges, in the primitive cell, 2 runs (12 atoms): 9 to 48 s each on 32 vCPUs (AMD EPYC).", "HSE06 relaxation, in the main cell, 32 runs: 7 to 31 s each on one H100.", "r²SCAN relaxation, in the large cell: 78 s on 32 vCPUs (AMD EPYC).", "r²SCAN relaxation, in the large cell, 8 runs: 7 to 24 s each on one H100.", "PBE0 relaxation, in the main cell, 10 runs: 6 to 18 s each on one H100.", "PBE0 band edges, in the primitive cell (12 atoms): 24 s on 32 vCPUs (AMD EPYC)."]}